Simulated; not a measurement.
{"formula": "Sc2NiAu", "space_group": "P4/mmm", "property": "Bader charges", "method": {"name": "r²SCAN, with Bader's analysis of the density", "program": "our DFT code", "known_error": "In our tests on over 100 crystals, our DFT code's and VASP's mean charges of an element differed by 0.01 e in the median, and by about 0.3 e at most, in perchlorates, where our DFT code's match a calculation with all the electrons."}, "notes": ["A Bader charge is not an oxidation state: in a salt it's usually smaller, and in an alloy it also counts how the atoms share the space.", "Our own script averages the atoms' charges, and gives any maximum of the density on a bond between two like atoms of a non-metal or metalloid to those atoms.", "Electrons between the atoms, as in an electride, count as an atom's unless the density has a maximum there.", "The values leave out spin–orbit coupling."], "structure": {"cell": {"a": 3.246, "c": 6.637}, "sites": [["Sc", "2g", 0, 0, 0.2302], ["Ni", "1c", 0.5, 0.5, 0], ["Au", "1d", 0.5, 0.5, 0.5]], "relaxed_in": "r²SCAN", "starting_structure": "a calculated one from the Alexandria database"}, "values": {"mean_charges_e": {"Sc": 1.56, "Ni": -1.55, "Au": -1.57}, "mean_basin_volumes_Å3": {"Sc": 11.0, "Ni": 21.4, "Au": 26.6}}, "ground_state": {"method": "r²SCAN", "program": "our DFT code", "energy_above_hull_meV_per_atom": 16, "magnetic_order": "none"}, "run_times": {"this_property": ["Our DFT code, r²SCAN single point with Bader charges (4 atoms, 2,800 k-points): 17 s on 4 vCPUs (AMD EPYC)."]}}